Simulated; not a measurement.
{"formula": "BaGe(AsO4)2", "space_group": "C2/m", "property": "band gap under pressure", "method": {"name": "r²SCAN, from cells of slightly less and more volume with the shape and atoms relaxed, at 0 K", "program": "dft", "known_error": "In our tests of r²SCAN on nine mostly stiff crystals without moments, the gap's dE/d ln V was on average 1.0 eV from the measured one and its dE/dP 7 meV per GPa, though a soft crystal's error per GPa can be many times that."}, "notes": ["The remaining notes are on the crystal's structure and ground state.", "The gap in r²SCAN is typically 20 to 30% too narrow, by our tests."], "values": {"gap_slope_with_pressure_meV_per_GPa": 57.4, "gap_slope_with_log_volume_eV": -3.43, "least_direct_gap_slope_with_log_volume_eV": -2.36, "hydrostatic_bulk_modulus_GPa": 59.8}, "structure": {"cell": {"a": 8.107, "b": 5.324, "c": 7.814, "beta": 94.98}, "sites": [["Ba", "2a", 0, 0, 0], ["Ge", "2c", 0, 0, 0.5], ["As", "4i", 0.3712, 0, 0.6936], ["O", "4i", 0.2284, 0, 0.5246], ["O", "4i", 0.3149, 0, 0.8929], ["O", "8j", 0.0047, 0.2426, 0.3223]], "relaxed_in": "r²SCAN", "starting_structure": "a calculated one from the Materials Project"}, "ground_state": {"method": "r²SCAN", "program": "dft", "energy_above_hull_meV_per_atom": 0, "band_gap_eV": 3.86, "magnetic_order": "none"}, "notes_on_the_results": {"notes": ["With 2% less and more volume (steps of 0.02 in ln V), and the shape and atoms relaxed, the pressure changes by +1.24 and −1.16 GPa, which is a bulk modulus of 59.8 GPa. Each 1% of volume changes a by 0.49%, b by 0.08% and c by 0.40%, and the angles too.", "The r²SCAN gap changes by +67 meV when squeezed and by −70 meV when stretched, so dE/d ln V is −3.43 eV and dE/dP is 57.4 meV per GPa.", "The least direct gap changes by +46 meV when squeezed and by −48 meV when stretched, so its dE/d ln V is −2.36 eV and its dE/dP is 39.5 meV per GPa."]}, "run_times": {"this_property": ["r²SCAN relaxation in a fixed cell, 7 runs (12 atoms, 240 k-points): from 11 s to 17 s (both of those: 2 steps) on 16 vCPUs (AMD EPYC), summing to 1.7 min.", "r²SCAN single point with band energies, 3 runs (12 atoms, 63 k-points, bands at 54 k-points): 13 to 14 s each on 4 vCPUs (AMD EPYC), summing to 41 s.", "Together these used 30 vCPU-minutes."]}}